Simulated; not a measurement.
{"formula": "Mn3(AsO4)2", "space_group": "P2_1/c", "property": "lattice thermal conductivity", "of": {"temperature_K": 600}, "method": {"name": "the phonons' Boltzmann equation with three-phonon, four-phonon and isotope scattering but none by spins, and wave-like tunnelling between branches, on forces from r²SCAN+U", "program": "The DFT code, phono3py 4.13 and FourPhonon 1.3, with our own scripts for the force constants", "known_error": "In our tests near 300 K, some in PBEsol, crystals that were too anharmonic for this method or had imaginary modes came out at 0.3 to 4 times the measured value."}, "notes": ["The forces are those of the ferrimagnetic state that was calculated, at 0 K. Heat that the spins carry is left out, and so is their scattering of phonons. That scattering would lower the lattice's part, above all where the spins are disordered. In our test at 300 K, MnF₂, MnO and MnTe, and NiO and Fe₂O₃ with a U, came out at 0.7 to 1.4 times their measured conductivities, but Cr₂O₃ at 3.4 times.", "An element's sites are numbered in the order in which the structure lists them.", "Wavevectors q are in the reciprocal axes of the conventional cell.", "The remaining notes are on the crystal's structure and ground state.", "In our tests on oxides of divalent Mn or Ni, the gap in r²SCAN with a U was mostly too narrow, by up to 1.8 eV.", "r²SCAN+U can choose the wrong magnetic order, or give one to a crystal that really has none."], "caution": "Some of these results are doubtful; see the notes after them.", "structure": {"cell": {"a": 5.458, "b": 6.85, "c": 10.127, "beta": 115.96}, "sites": [["Mn", "2a", 0, 0, 0], ["Mn", "4e", 0.2745, 0.1477, 0.3773], ["As", "4e", 0.3476, 0.6582, 0.3052], ["O", "4e", 0.1174, 0.6997, 0.1302], ["O", "4e", 0.232, 0.0322, 0.8688], ["O", "4e", 0.3383, 0.1188, 0.1862], ["O", "4e", 0.3782, 0.6528, 0.9187]], "relaxed_in": "r²SCAN+U (U = 1.7 eV on Mn)", "starting_structure": "a measured one from the Crystallography Open Database"}, "values": {"conductivity_W_per_m_K": null}, "ground_state": {"method": "r²SCAN+U", "program": "dft", "energy_above_hull_meV_per_atom": 0, "magnetic_order": "ferrimagnetic", "kind_of_order_is_decided_in_this_method": false}, "notes_on_the_results": {"notes": ["The conductivity isn't settled, since at 600 K the calculated widths of its phonons are on average 12.4% of their frequencies, and we trust this perturbation theory only up to 8%. Without four-phonon scattering, whose calculated rates are unsure once they are so high, the mean width would be 8.1%. The fitted force constants give no imaginary phonon.", "The solution itself came to 1.05 W/(m K), as a mean over directions. That and the figures below may be far off, and count as no values. In our tests, crystals that were too anharmonic mostly came out at 0.4 to 0.9 times their measured conductivities, but CuI at 4 times. The force constants were fitted to the forces in 70 randomly displaced supercells, with Born charges found by perturbation theory with PBEsol+U, on the crystal as relaxed in that, with a U of 3.9 eV on Mn.", "By direction, the solution came to 1.08 W/(m K) along a, 1.13 along b and 0.91 along c, and its principal values are 0.91, 1.12 and 1.13. The lowest lies 2° from c.", "The heat capacity is 2.90 MJ/(m³ K). In displacements as large as classical thermal motion's, the cubic forces are 22% of the harmonic ones. The strongest bonds set that figure, which says little of a loosely held atom. Over all the modes, most of which carry little heat, the phonons' widths are on average 12.4% of their frequencies, and would be 8.1% without four-phonon scattering. Four-phonon collisions make 22% of the scattering of those that carry the heat.", "Half of the heat is carried by phonons below 59 cm⁻¹, and nine tenths below 268, in a spectrum that reaches 881 and whose widest gap runs from 517 to 775. Half is carried by free paths of over 1.4 nm, in modes that hold 1.2% of the heat capacity. Half is carried by phonons that are faster than 2.3 km/s, and half by those that live longer than 0.66 ps. These medians follow whichever modes still carry the heat, so more scattering can raise them.", "By frequency, in steps of 50 cm⁻¹ from zero, the shares of the heat are 45, 17, 9, 10, 7, 3, 2, 1 and 2%, with 4% above 450. By branch, counted from the lowest at each wavevector, the first 6 carry 16, 29, 8, 2, 2 and 1%, and the other 72 together 42%.", "These are the 8 modes with the largest shares of the heat on this mesh of 245 wavevectors, each with its number of equivalent wavevectors, its frequency, speed and lifetime, and their joint share: branch 2 at q = (1/7, 0, −1/5), ×2, 25 cm⁻¹, 3.0 km/s, 10 ps, 5.1%; branch 2 at q = (0, 0, 1/5), ×2, 20 cm⁻¹, 2.8 km/s, 14 ps, 4.8%; branch 1 at q = (0, 1/7, 1/5), ×4, 28 cm⁻¹, 2.8 km/s, 6.6 ps, 3.7%; branch 2 at q = (1/7, 1/7, 0), ×4, 39 cm⁻¹, 3.2 km/s, 3.4 ps, 2.9%; branch 3 at q = (0, 1/7, 0), ×2, 39 cm⁻¹, 5.2 km/s, 2.4 ps, 2.6%; branch 2 at q = (0, 1/7, 0), ×2, 21 cm⁻¹, 3.0 km/s, 6.0 ps, 2.2%; branch 2 at q = (0, 1/7, 1/5), ×4, 31 cm⁻¹, 3.0 km/s, 3.2 ps, 2.2%; branch 2 at q = (1/7, 1/7, −1/5), ×4, 34 cm⁻¹, 2.8 km/s, 2.4 ps, 1.6%. The modes nearest Γ also stand for the longer waves that the mesh misses, so their shares, and those of the lowest frequencies, depend on the mesh. The four-phonon rates are sampled at random, so the lifetime and share of a mode that is scattered mostly that way can be far off.", "It would be 15% higher without four-phonon scattering, the same with one isotope of each element, and the same by relaxation times, which treat every collision as resisting the flow. Tunnelling between modes gives 63% of it, or 0.67 W/(m K), which is left out of the shares of the heat above. Our own correction for the longest sound waves, which phono3py's mesh samples poorly, gives 5% of the conductivity. In grains of 100 nm, whose walls scatter every phonon, it is 1.03 W/(m K), or 98% as much. That includes 0.67 W/(m K) of tunnelling, which was calculated again with the walls' scattering added to the modes' widths. Of the heat in those grains, tunnelling aside, half is carried below 68 cm⁻¹ and nine tenths below 290, and the lowest three branches carry 49%. With tunnelling, the conductivity within such a grain is 1.05 W/(m K) along a, 1.11 along b and 0.88 along c. Tunnelling isn't calculated again for the mean values without four-phonon scattering and with one isotope of each element, but is held at 0.67 W/(m K).", "By the fitted force constants, the lowest optical mode at Γ is 47 cm⁻¹, with 49% of its kinetic energy on Mn (35% on Mn2 and 14% on Mn1), 38% on O (17% on O2 and 13% on O4) and 13% on As; and the lowest mode of the waves that double the cell, at q = (0, 0, 1/2), is 43 cm⁻¹, moving the atoms mostly along b, with 42% of its kinetic energy on Mn (32% on Mn2), 30% on As and 28% on O. A mode can be low because its atoms are heavy, so these shares needn't show which atom is held most loosely.", "At 600 K its phonons are strongly damped. Heat then also shifts their frequencies, which is left out, and can change the value by a third or more.", "A separate calculation of its harmonic spectrum, by frozen waves, found no imaginary mode at its own wavevectors.", "The remaining notes are on the crystal's structure and ground state.", "The magnetic order is undecided, since the lowest states are too close to rank with confidence.", "The gap depends on the order: in r²SCAN+U and on the same k-points, another state, with opposed spins and no net moment, has a gap that is 0.21 eV wider."]}, "run_times": {"this_property": ["Drawing of randomly displaced supercells: 3 s on 4 vCPUs (AMD EPYC).", "r²SCAN+U single point, 74 runs (spin-polarised): from 12 s (78 atoms, 4 k-points) to 72 s (130 atoms, 6 k-points) on 16 vCPUs, summing to 39 min.", "PBEsol+U single point (26 atoms, 30 k-points, spin-polarised): 29 s on 4 vCPUs (AMD EPYC).", "PBEsol+U single point (26 atoms, 120 k-points, spin-polarised): 25 s on 16 vCPUs (AMD EPYC).", "PBEsol+U relaxation (26 atoms, 30 k-points, spin-polarised, 5 steps): 16 s on 16 vCPUs (AMD EPYC).", "PBEsol+U single point with band energies, 2 runs (26 atoms, 120 k-points, spin-polarised): 26 s (bands at 32 k-points) and 31 s (bands at 76 k-points) on 16 vCPUs (AMD EPYC).", "PBEsol+U DFPT permittivity and Born charges with their ground state (26 atoms, 40 k-points, further k-points of its own for the field's response, spin-polarised): 1.8 min on 16 vCPUs (AMD EPYC).", "phono3py and FourPhonon, phonon Boltzmann transport with three-phonon scattering and randomly sampled four-phonon processes, after a fit of force constants to given forces (26 atoms, 245 three-phonon q-points): 9.5 min on 16 vCPUs (AMD EPYC).", "Together these used 14 vCPU-hours."]}}